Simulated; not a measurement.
{"reaction": "Rh(acnac)3 + NH3 → Rh(NH2)(acnac)2 + Hacnac", "what": "Exchange of acnac in tris(4-methylamino-3-penten-2-onato)rhodium with NH3, in the gas", "ligands": {"acnac": "4-methylamino-3-penten-2-onato", "NH2": "amido"}, "about": "Each species is calculated as one uncharged molecule in vacuum, in its lowest form found, whatever its form in a real solid, liquid or vapour. Molecules are chosen to fill series, and some have never been made.", "series": ["Exchange of X in RhX3 with NH3, in the gas"], "method": {"program": "The DFT code, in Gaussian basis sets, with all electrons and scalar relativity (X2C).", "structures": "Shapes, conformers and spins were searched with the learned potential OrbMol-v2. The lowest few of each spin were then relaxed in PBE0-D3(BJ), which also gave the harmonic vibrations. That used x2c-TZVPPall on C and H, and the energies' basis on other atoms.", "energies": "Single points on those structures, each with a search for lower electronic states, in x2c-TZVPPall (quadruple zeta from K on) with added diffuse functions, and with no counterpoise correction. Open shells are unrestricted, and so is a singlet where that lowers it. Each species has the spin that is lowest in ωB97M-V, which is the main method. ωB97M(2) is a double hybrid. Its second-order term can fail badly for a partly filled d shell, above all in the first row.", "thermal_terms": "An ideal gas at 1 bar, of rigid rotors with PBE0-D3(BJ)'s unscaled harmonic vibrations. The entropy of modes under about 100 cm⁻¹ is damped by Grimme's formula. Only one conformer counts, so entropies and free energies of floppy molecules are rough. All the methods share these terms, and the spin–orbit shift.", "charges_and_bond_orders": "Intrinsic charges and spin populations come from the DFT code's own form of intrinsic atomic orbitals, and bond orders are Wiberg–Mayer indices in similar orbitals.", "spin_orbit_coupling": "Its shift is that of self-consistent two-component PBE0, in a triple-zeta basis with spin–orbit core potentials on heavy atoms. A light degenerate radical has its first-order lowering instead, and a free F, Cl or Br atom has its hydride's shift plus that lowering (an atom's from the DFT code's built-in PBE atom)."}, "check_against_measurements": "This reaction counts as unchecked, as the check had too few cases like it. On 30 measured exchange enthalpies (nearly all the mean, per ligand, of replacing all of a centre's halides, methyls or hydrides with HF or water), ωB97M-V is off by a mean of 5 kJ/mol (11%), and passes the marks that were set beforehand.", "check_of_the_search": "Of 139 random reactions that were searched again, with 2.5 times the effort and other random starts, 0 of 263 species and 2 of 32 saddles came out over 4 kJ/mol lower. The largest fall in a barrier was 41 kJ/mol (13%). The reaction enthalpies moved by a mean of 0.1 kJ/mol (0.04%). That leaves out 1 whose repeat hadn't ended.", "products_less_reactants": {"enthalpy_at_298_K_kJ_per_mol": {"ωB97M-V": 157.2, "PBE0-D3(BJ)": 145.5, "r²SCAN-D4": 153.7, "ωB97M(2)": 169.2}, "agreement": "The 4 values agree on its sign. They span 24 kJ/mol, or 15% of ωB97M-V's.", "its_parts_kJ_per_mol": {"ωB97M-V electronic energy": 159.0, "spin–orbit shift": -0.2, "PBE0-D3(BJ) zero-point energy": -1.0, "heating to 298 K": -0.7}, "PBE0-D3(BJ)_entropy_at_298_K_J_per_mol_K": 86, "ωB97M-V_Gibbs_energy_at_1_bar_kJ_per_mol": {"298 K": 131, "500 K": 115, "700 K": 99}, "D3(BJ)_dispersion's_part_of_PBE0's_value_kJ_per_mol": 32.7}, "barrier": {"path": "One step, in the reactant's spin, in which one molecule of the co-reactant binds to the centre, and passes a hydrogen to the leaving ligand's donor atom. No other mechanism was searched, and one may be faster. Any complex of the two reactants isn't calculated here. Where a Lewis acid meets a base such as NH3 or H2O, the barrier from their complex can be higher by 100 kJ/mol or more.", "search": "It's the lowest found in 32 tries with the learned potential OrbMol-v2, refined in PBE0-D3(BJ). Only the potential's own saddle, which lies close by, was followed downhill to both sides.", "check_against_measurements": "This kind of step is unchecked, as the check had no such case. A check on 9 measured activation energies (of β-hydride elimination from alkyls of B, Al and Ga, and of the decay of SiH4, Si2H6 and GeH4) missed its marks, as only 5 gave a saddle in PBE0. With ωB97M-V added for such saddles, 9 of the same cases give one, and ωB97M-V is off by a mean of 10 kJ/mol (6.3%), and most on Si2H6, whose saddle lies under its products. Its changes between like molecules are 83% off, and too few are clear for a verdict.", "notes": ["In enthalpy the saddle lies below the separate products, so parting those takes more than this barrier."], "from_the_separate_reactants_to_the_saddle_without_tunnelling": {"enthalpy_at_298_K_kJ_per_mol": {"ωB97M-V": 55.5, "PBE0-D3(BJ)": 46.4, "r²SCAN-D4": 45.9, "ωB97M(2)": 63.7}, "agreement": "The 4 values agree on its sign. They span 18 kJ/mol, or 32% of ωB97M-V's.", "its_parts_kJ_per_mol": {"ωB97M-V electronic energy": 63.5, "spin–orbit shift": -0.1, "PBE0-D3(BJ) zero-point energy": -4.3, "heating to 298 K": -3.6}, "PBE0-D3(BJ)_entropy_at_298_K_J_per_mol_K": -146, "ωB97M-V_Gibbs_energy_at_1_bar_kJ_per_mol": {"298 K": 99, "500 K": 130, "700 K": 162}, "D3(BJ)_dispersion's_part_of_PBE0's_value_kJ_per_mol": -10.4}, "saddle_in_PBE0-D3(BJ)": {"imaginary_wavenumber_cm⁻¹": 609, "breaking": [{"bond": "N–H", "length_Å": 1.422, "order": 0.34}, {"bond": "Rh–N", "length_Å": 3.655, "order": 0.0}], "forming": [{"bond": "N–H", "length_Å": 1.174, "order": 0.53}, {"bond": "Rh–N", "length_Å": 2.023, "order": 0.56}], "moving_hydrogen's_intrinsic_charge_e": 0.3, "centre's_intrinsic_charge_e": 1.11, "atoms_Å": "Rh 0.000 0.000 0.000; C -1.975 2.683 -2.757; C -1.645 1.824 -1.564; N -0.599 1.047 -1.582; C 0.228 0.928 -2.762; C -2.546 1.923 -0.472; C -2.572 1.129 0.661; C -3.676 1.300 1.663; O -1.738 0.219 0.960; H -2.285 2.072 -3.608; H -1.117 3.277 -3.073; H -2.793 3.358 -2.516; H 1.176 1.451 -2.617; H 0.462 -0.123 -2.931; H -0.261 1.318 -3.654; H -3.340 2.649 -0.573; H -4.379 2.081 1.379; H -4.211 0.355 1.777; H -3.239 1.538 2.636; C -0.993 0.485 5.503; C -0.457 0.228 4.124; N -0.031 1.254 3.433; C -0.050 2.587 3.977; C -0.460 -1.116 3.697; C 0.093 -1.655 2.543; C -0.012 -3.140 2.322; O 0.736 -1.002 1.668; H -0.227 0.937 6.137; H -1.329 -0.436 5.972; H -1.831 1.186 5.469; H -1.060 2.925 4.234; H 0.344 3.257 3.212; H 0.574 2.688 4.870; H -0.907 -1.818 4.387; H -0.492 -3.666 3.146; H -0.577 -3.314 1.403; H 0.988 -3.545 2.156; C -0.314 -3.918 -1.966; C 0.186 -2.607 -1.413; N -0.637 -1.747 -0.888; C -2.061 -1.978 -0.878; C 1.587 -2.399 -1.519; C 2.310 -1.266 -1.196; C 3.791 -1.249 -1.443; O 1.861 -0.177 -0.709; H -0.896 -4.466 -1.223; H -0.956 -3.763 -2.836; H 0.522 -4.541 -2.273; H -2.573 -1.093 -1.262; H -2.364 -2.835 -1.479; H -2.414 -2.123 0.147; H 2.155 -3.218 -1.933; H 4.309 -1.090 -0.495; H 4.145 -2.173 -1.896; H 4.042 -0.409 -2.094; N 0.646 1.652 0.974; H 0.316 1.304 2.313; H 0.215 2.493 0.605; H 1.640 1.724 0.784"}}, "rates": {"method": "Transition-state theory for this one path, with no tunnelling or recrossing, for a free precursor molecule in 100 Pa of the co-reactant. It's capped where the step or its reverse would outrun the collisions of hard spheres 5 Å across. Where the two bind by over about 90 kJ/mol, most of the precursor can be held as their complex, and reacts more slowly than this. It's the forward rate alone, in the high-pressure limit, so a small molecule at a reactor's pressure can be far slower, and a surface far faster. The rates aren't checked against measurements, and an error of 10 kJ/mol changes one 8-fold at 300 °C. The methods share their entropies, whose error can be tenfold too, and isn't in the spread.", "200 °C": {"log10_of_the_rate_per_s": {"ωB97M-V": -6.3, "PBE0-D3(BJ)": -5.0, "r²SCAN-D4": -5.9, "ωB97M(2)": -7.6}, "spread_across_methods_in_powers_of_ten": 2.6, "in_ωB97M-V": {"set_by": "the products' parting", "ΔH_kJ_per_mol": 156, "log10_of_the_prefactor_of_exp(−ΔH/RT)_per_s": 10.9}}, "300 °C": {"log10_of_the_rate_per_s": {"ωB97M-V": -3.4, "PBE0-D3(BJ)": -2.3, "r²SCAN-D4": -3.1, "ωB97M(2)": -4.5}, "spread_across_methods_in_powers_of_ten": 2.2, "in_ωB97M-V": {"set_by": "the products' parting", "ΔH_kJ_per_mol": 156, "log10_of_the_prefactor_of_exp(−ΔH/RT)_per_s": 10.8}}, "400 °C": {"log10_of_the_rate_per_s": {"ωB97M-V": -2.1, "PBE0-D3(BJ)": -1.4, "r²SCAN-D4": -1.3, "ωB97M(2)": -2.7}, "spread_across_methods_in_powers_of_ten": 1.4, "in_ωB97M-V": {"set_by": "the saddle", "ΔH_kJ_per_mol": 57, "log10_of_the_prefactor_of_exp(−ΔH/RT)_per_s": 2.4}}}, "species": [{"species": "Rh(acnac)3", "name": "tris(4-methylamino-3-penten-2-onato)rhodium", "formula": "C18H30N3O3Rh", "spin": "singlet", "spins_tried": ["singlet", "triplet", "quintet"], "starts_relaxed": {"by the learned potential": 46, "by DFT, until clearly higher": 5}, "in_PBE0-D3(BJ)": {"bonds_to_the_centre": [{"ligand": "acnac", "count": 1, "binds": "by 2 of its 2 possible donor atoms", "distances_Å": {"Rh–N": 2.023, "Rh–O": 2.0}, "sum_of_those_bonds'_orders": 0.9, "ligand's_intrinsic_charge_e": -0.37}, {"ligand": "acnac", "count": 1, "binds": "by 2 of its 2 possible donor atoms", "distances_Å": {"Rh–N": 2.041, "Rh–O": 2.011}, "sum_of_those_bonds'_orders": 0.84, "ligand's_intrinsic_charge_e": -0.38}, {"ligand": "acnac", "count": 1, "binds": "by 2 of its 2 possible donor atoms", "distances_Å": {"Rh–N": 2.036, "Rh–O": 1.998}, "sum_of_those_bonds'_orders": 0.87, "ligand's_intrinsic_charge_e": -0.37}], "angles_degrees": {"N–Rh–N": [89, 93, 178], "N–Rh–O": [86, 87, 92, 93, 94, 174], "O–Rh–O": [86, 89, 172]}, "centre's_charge_e": {"intrinsic": 1.11, "Bader": 1.38}, "dipole_moment_D": 2.69, "highest_filled_level_eV": -5.12, "orbital_gap_eV": 4.49, "zero_point_energy_kJ_per_mol": 1221.2, "entropy_at_298_K_J_per_mol_K": 758, "strongest_harmonic_infrared_bands_[cm⁻¹,km/mol]": [[1463, 229], [1544, 281], [1570, 1121], [1669, 526], [3052, 151]], "atoms_Å": "Rh 0.000 0.000 0.000; C -1.496 3.501 -2.124; C -1.364 2.304 -1.219; N -0.280 1.582 -1.229; C 0.782 1.834 -2.175; C -2.482 2.048 -0.384; C -2.705 0.932 0.404; C -4.011 0.794 1.131; O -1.915 -0.048 0.575; H -1.537 3.201 -3.174; H -0.652 4.183 -2.010; H -2.410 4.044 -1.897; H 1.685 2.163 -1.654; H 1.036 0.906 -2.689; H 0.517 2.580 -2.921; H -3.283 2.772 -0.427; H -4.667 1.647 0.971; H -4.515 -0.116 0.799; H -3.815 0.679 2.199; C 0.406 1.687 4.005; C 0.275 0.739 2.842; N 0.355 1.189 1.620; C 0.697 2.570 1.376; C 0.092 -0.620 3.187; C 0.121 -1.712 2.338; C 0.059 -3.095 2.919; O 0.207 -1.689 1.070; H 1.436 2.038 4.111; H 0.130 1.187 4.930; H -0.229 2.565 3.880; H -0.198 3.168 1.176; H 1.342 2.626 0.501; H 1.235 3.021 2.209; H 0.004 -0.836 4.242; H 0.009 -3.086 4.006; H -0.815 -3.613 2.520; H 0.940 -3.657 2.602; C 0.261 -2.870 -3.283; C 0.590 -1.864 -2.209; N -0.356 -1.229 -1.584; C -1.747 -1.443 -1.907; C 1.975 -1.675 -1.962; C 2.567 -0.789 -1.083; C 4.065 -0.711 -1.015; O 1.976 0.020 -0.295; H -0.408 -3.645 -2.904; H -0.232 -2.395 -4.134; H 1.169 -3.346 -3.643; H -2.247 -0.478 -2.007; H -1.887 -1.998 -2.833; H -2.241 -1.978 -1.093; H 2.648 -2.285 -2.546; H 4.389 -0.930 0.004; H 4.546 -1.403 -1.704; H 4.387 0.307 -1.244"}}, {"species": "NH3", "name": "ammonia", "formula": "H3N", "smiles": "N", "spin": "singlet"}, {"species": "Rh(NH2)(acnac)2", "name": "amidobis(4-methylamino-3-penten-2-onato)rhodium", "formula": "C12H22N3O2Rh", "spin": "singlet", "spins_tried": ["singlet", "triplet", "quintet"], "starts_relaxed": {"by the learned potential": 46, "by DFT, until clearly higher": 6}, "in_PBE0-D3(BJ)": {"bonds_to_the_centre": [{"ligand": "NH2", "count": 1, "distances_Å": {"Rh–N": 1.962}, "bond_order": 0.91, "relaxed_force_constant_N_per_m": 286, "ligand's_intrinsic_charge_e": -0.23}, {"ligand": "acnac", "count": 2, "binds": "by 2 of its 2 possible donor atoms", "distances_Å": {"Rh–N": 2.041, "Rh–O": 1.995}, "sum_of_those_bonds'_orders": 0.87, "ligand's_intrinsic_charge_e": -0.38}], "angles_degrees": {"N–Rh–N": [89, 92, 179], "N–Rh–O": [88, 89, 91, 92], "O–Rh–O": [176]}, "centre's_charge_e": {"intrinsic": 1.0, "Bader": 1.2}, "dipole_moment_D": 1.18, "highest_filled_level_eV": -5.23, "orbital_gap_eV": 4.06, "zero_point_energy_kJ_per_mol": 881.2, "entropy_at_298_K_J_per_mol_K": 639, "strongest_harmonic_infrared_bands_[cm⁻¹,km/mol]": [[1460, 196], [1472, 102], [1525, 184], [1577, 793], [1647, 444]], "atoms_Å": "Rh 0.000 0.000 0.000; N -1.418 1.352 -0.106; H -1.333 1.742 -1.044; H -1.101 2.107 0.502; C -0.559 -0.392 -4.315; C -0.699 -0.550 -2.827; N 0.205 -0.037 -2.030; C 1.346 0.623 -2.641; C -1.821 -1.289 -2.390; C -2.052 -1.739 -1.107; C -3.212 -2.649 -0.834; O -1.342 -1.474 -0.082; H 0.302 -0.953 -4.686; H -0.401 0.653 -4.591; H -1.446 -0.759 -4.824; H 1.064 1.582 -3.091; H 2.091 0.830 -1.882; H 1.795 0.004 -3.421; H -2.518 -1.606 -3.152; H -2.853 -3.568 -0.368; H -3.763 -2.897 -1.739; H -3.885 -2.164 -0.123; C 0.012 0.963 4.269; C 0.330 0.937 2.799; N -0.177 0.006 2.037; C -1.049 -0.976 2.656; C 1.197 1.963 2.345; C 1.715 2.109 1.078; C 2.718 3.189 0.800; O 1.434 1.385 0.062; H 0.412 1.863 4.731; H -1.065 0.929 4.440; H 0.446 0.099 4.778; H -2.044 -0.554 2.836; H -0.647 -1.330 3.606; H -1.174 -1.820 1.988; H 1.531 2.672 3.089; H 2.349 3.834 0.001; H 2.928 3.791 1.682; H 3.648 2.737 0.448"}}, {"species": "Hacnac", "name": "4-methylamino-3-penten-2-one", "formula": "C6H11NO", "smiles": "CN/C(C)=C\\C(C)=O", "spin": "singlet"}], "run_times": ["search over shapes, conformers and spins, with the learned potential OrbMol-v2, 4 runs (4 to 55 atoms): 11 to 1,556 s each on 4 vCPUs (AMD EPYC).", "PBE0-D3(BJ) relaxations and vibrations, in the DFT code (55 atoms): 1,966 s on 32 vCPUs (AMD EPYC).", "single points in four functionals, with PBE0's charges and bond orders, in the DFT code, 2 runs (55 to 59 atoms): 712 to 1,119 s each on 32 vCPUs (AMD EPYC, Intel Xeon).", "PBE0-D3(BJ) relaxations and vibrations, in the DFT code (4 atoms): 7 s on 4 vCPUs (AMD EPYC).", "single points in four functionals, with PBE0's charges and bond orders, in the DFT code (4 atoms): 15 s on 4 vCPUs (AMD EPYC).", "PBE0-D3(BJ) relaxations and vibrations, in the DFT code (40 atoms): 2,279 s on 16 vCPUs (AMD EPYC).", "single points in four functionals, with PBE0's charges and bond orders, in the DFT code (40 atoms): 981 s on 16 vCPUs (AMD EPYC).", "PBE0-D3(BJ) relaxations and vibrations, in the DFT code (19 atoms): 63 s on 8 vCPUs (AMD EPYC).", "single points in four functionals, with PBE0's charges and bond orders, in the DFT code (19 atoms): 57 s on 8 vCPUs (AMD EPYC).", "PBE0 single points without and with spin–orbit coupling, in the DFT code, 2 runs (40 to 55 atoms): 84 to 132 s each on 16 vCPUs (AMD EPYC).", "PBE0 single points without and with spin–orbit coupling, in the DFT code, 2 runs (4 to 19 atoms): 3 to 16 s each on 4 vCPUs (AMD EPYC).", "search for the saddle point, with the learned potential OrbMol-v2 (59 atoms): 2,513 s on 4 vCPUs (AMD EPYC).", "PBE0-D3(BJ) saddle search and vibrations, in the DFT code (59 atoms): 1,165 s on 32 vCPUs (AMD EPYC).", "PBE0 single points without and with spin–orbit coupling, in the DFT code (59 atoms): 115 s on 32 vCPUs (Intel Xeon)."]}